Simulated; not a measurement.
{"subject": "Si with Mn on 1.56% of the Si sites (7.7×10²⁰ cm⁻³)", "series": ["Dopants on 1.56% of the Si sites of Si (7.7×10²⁰ cm⁻³)", "Mn in Si"], "host": {"name": "Si", "space_group": "Fd-3m", "conventional_vectors_ang": {"a": [5.444, 0.0, 0.0], "b": [0.0, 5.444, 0.0], "c": [0.0, 0.0, 5.444]}, "about": "Its lattice was relaxed beforehand in our DFT code, with r²SCAN.", "conduction_edge_at": "0.83 of the way from Γ to X", "valence_edge_at": "Γ"}, "cell": {"about": "One neutral dopant in a periodic cell with the undoped lattice, so the dopants form an ordered array, all of them substitutional, with no pairs, clusters or compensating defects. It doesn't show whether so much can be dissolved, or how much of it would be active in a real sample. In particular, one neutral dopant can't form a negative DX centre by taking another's electron.", "formula": "Si63Mn", "nearest_dopants_apart_ang": 10.9, "vectors_ang": [[10.889, 0.0, 0.0], [0.0, 10.889, 0.0], [0.0, 0.0, 10.889]]}, "structure": {"method": "r²SCAN in VASP 6.6.1 (our patched build), on a k-mesh of 3×3×3, through Γ, with our own optimiser. PBEsol first relaxed 7 starts with no symmetry in a cell of 64 atoms: the dopant on its site, with its neighbours moved out or in, with a bond broken in either of two ways, and shaken. r²SCAN then relaxed the lowest few there, each with the symmetry that it nearly had, and the best once more with no symmetry and a bond stretched. A form with less symmetry is taken only if it's lower by about 0.03 eV. In r²SCAN, a dopant whose valence differs from the replaced atom's began with a moment, and unless one is given lost it, or was lower without it. A hybrid's own relaxation, which wasn't run, might trap a carrier that this leaves free.", "known_error": "The search can miss a lower form for a dopant with two or more spare electrons. ", "site": "Si site, beside 4 Si", "point_group": "-43m", "keeps_the_site's_symmetry": true, "dopant's_move_ang": 0.0, "bonds_ang": ["Si 2.415", "Si 2.415", "Si 2.415", "Si 2.415"], "moment_bohr_magnetons": 3.0, "the_replaced_atom's_bonds_ang": ["Si 2.357", "Si 2.357", "Si 2.357", "Si 2.357"], "atoms_near_the_dopant_ang": ["Mn 0.000 0.000 0.000", "Si -1.395 -1.394 -1.395", "Si -1.395 1.395 1.394", "Si 1.395 -1.394 1.394", "Si 1.395 1.395 -1.395", "Si 0.001 2.728 2.727", "Si -0.001 2.728 -2.728", "Si -0.001 -2.728 2.727", "Si 0.001 -2.728 -2.728", "Si 2.728 0.001 2.727", "Si 2.728 -0.001 -2.728", "Si 2.728 2.728 0.001", "Si 2.728 -2.728 -0.001", "Si -2.728 -0.001 2.727", "Si -2.728 0.001 -2.728", "Si -2.728 2.728 -0.001", "Si -2.728 -2.728 0.001"], "other_forms": [{"energy_over_it_eV": 1.25, "site": "Si site, beside 4 Si", "point_group": "-43m", "keeps_the_site's_symmetry": true, "dopant's_move_ang": 0.0, "bonds_ang": ["Si 2.290", "Si 2.290", "Si 2.290", "Si 2.290"]}]}, "lattice_strain": {"method": "r²SCAN in VASP 6.6.1 (our patched build): the doped cell's stress, less the undoped cell's and corrected for the plane waves' cutoff and the forces left on its atoms, over the host's stiffness. This is the strain that would free the cell, to first order, averaged over the dopant's orientations. It includes the free carriers' own effect. The bands below are at the undoped lattice, and the gap's further change is the undoped host's under this strain, in r²SCAN.", "known_error": "Against measured lattices, for 17 dopants in Si, Ge, diamond, GaAs, GaSb and two oxides, the median error in the strain over the dopants' density was 0.25 Å³, or 9%, with every sign right, which passed our check. In those oxides, Nb's in SrTiO₃ was 1% too large, and Sn's in In₂O₃ 37% too small. It has no layered host.", "mean_linear_strain_percent": 0.086, "linear_strain_over_the_dopants'_density_ang3": 1.12, "gap's_further_change_eV": 0.004}, "bands": {"method": "Each method is a self-consistent run in VASP 6.6.1 (our patched build) on the structure above, with a Gaussian smearing of 0.08 eV and no spin–orbit coupling. Our own script unfolds its orbitals by projecting them on the host's Bloch states. A doped cell's band edge is where most of the weight of the host's edge state has gone, so the dopant's own states may lie in the gap beyond it. Where the dopant splits degenerate states, an edge or valley is the mean of those that fold onto one k-point of the cell. Changes are from the same cell with no dopant, and an edge's own shift is against the mean potential at the cores of the host's atoms beyond the dopant's neighbours. A share on an atom is that of the weight within all the atoms' spheres. Carriers count as free where over half of their orbital (or 35%, if that gives a whole number of them) lies on the host's few states nearest the edge, or nearly all on its nearest dozen, and the edge itself holds some. Two filled orbitals that share one such state evenly count as one. The plane waves reach 430 eV, with the PAW files Mn_pv and Si_GW. The array folds host states near the conduction edge onto each other, and the dopant's self-consistent potential mixes them. The scattering potential is the root-mean-square matrix element between those that first become nearly level, about 0.04 eV from the edge and 0.58 Å⁻¹ apart, times the cell's volume. Where a second band is nearly level at the same wavevector, the mean includes the element with it too, which may be zero by symmetry. In the Born approximation the rate of scattering between them goes as its square. It isn't a mobility, and says nothing of scattering between other states. It's left out where the dopant mixes them strongly with further levels. Levels are from the doped cell's valence edge, and their ranges are over the k-points that were run. The dopant's own are the states with over a quarter of their weight on it, within the energies that were looked at. For these levels, an edge that isn't well defined is taken as the undoped cell's, aligned by the potential at the cores, or, in a cell with no free carriers or partly filled band, as its lowest empty level, if that is higher.", "known_error": "Which of a dopant's carriers are bound, and its own levels, weren't checked against measurements, and one dopant in a cell can't be a mixture of charge states. Mo on 6.25% of In₂O₃'s In sites has no free electrons here in HSE06, though measured Mo-doped films have 2 to 5×10²⁰ cm⁻³. In our tests on F in ZnO and Al in Si, a cutoff of 620 eV with finer grids moved the meta-GGAs' change of gap, Fermi level and mass by at most 1%. For Al in 54 atoms of Si, a finer k-mesh moved HSE06's by 3%, 1% and under 1%. The array's shape matters. For 147 dopants in two shapes of cell, scaled to one concentration, r²SCAN's change of gap differed by a median of 0.012 eV (28% of it), and for one in ten by over 0.04 eV, or more than its own size. ", "HSE06, a screened hybrid": {"k_mesh": "2×2×2, shifted off Γ", "spin": "It was started with a moment, and the array's moments are all parallel. An edge's level is the two spins' mean.", "outcome": "It gives no free carriers.", "moment_bohr_magnetons": {"cell": 3.0, "in_the_dopant's_sphere": 3.87, "in_its_neighbours'": -0.42}, "undoped_gap_eV": 1.142, "conduction_edge": {"shift_eV": 0.059, "weight_kept_percent": 94, "on_the_dopant_percent": 5.0, "minority_spin_over_majority_eV": -0.072}, "valence_edge": {"note": "It isn't well defined, since the dopant spreads its weight over levels that lie well apart.", "split_in_the_majority_spin_between": [{"shift_eV": -0.319, "weight_percent": 59}, {"shift_eV": 0.882, "weight_percent": 38}]}, "gap_between_the_cell's_filled_and_empty_bands_at_the_k_points_run_eV": -0.383, "conduction_band_at_the_level_that_one_electron_for_each_dopant_would_reach": {"slope_over_the_undoped_band's": 0.98, "at_each_pair_of_k_points": [0.96, 0.96, 1.0, 0.98], "with_only_the_seven_nearest_put_down_to_the_array": 0.97, "with_the_array's_own_slowing": 0.94, "weight_kept_percent": 91, "on_the_dopant_percent": 5.3, "mostly_in_its_shell": "d", "on_the_replaced_atom_when_undoped_percent": 1.6}, "scattering_potential_for_electrons_eV_ang3": 12.0, "impurity_bands_in_the_gap": [{"spin": "majority", "range_at_its_few_k_points_eV": [0.11, 0.88], "on_the_dopant_percent": 25, "on_its_neighbours_percent": 32, "can_hold_electrons": 1}, {"spin": "majority", "range_at_its_few_k_points_eV": [0.5, 0.88], "on_the_dopant_percent": 21, "on_its_neighbours_percent": 30, "can_hold_electrons": 2}], "dopant's_own_levels": [{"shell": "d", "lies": "in the conduction band", "spin": "minority", "mean_eV": 1.9, "range_eV": [1.9, 1.9], "filled_percent": 0, "on_the_dopant_percent": 29}, {"shell": "d", "lies": "in the conduction band", "spin": "minority", "mean_eV": 2.42, "range_eV": [2.36, 2.47], "filled_percent": 0, "on_the_dopant_percent": 41}], "energies_looked_at_eV": [-1.2, 3.7], "notes": ["The cell's own gap is negative, as its filled and empty bands overlap.", "Its k-mesh is too coarse to give a wide band's mean level or filling, and may part one such band into several entries."]}, "r²SCAN, a meta-GGA": {"k_mesh": "6×6×6, shifted off Γ", "spin": "It was started with a moment, and the array's moments are all parallel. An edge's level is the two spins' mean.", "outcome": "It gives no free carriers to the host's bands. The Fermi level lies in a partly filled band of the dopant's own making.", "moment_bohr_magnetons": {"cell": 3.0, "in_the_dopant's_sphere": 3.51, "in_its_neighbours'": -0.32}, "undoped_gap_eV": 0.779, "conduction_edge": {"shift_eV": 0.054, "weight_kept_percent": 88, "on_the_dopant_percent": 11.0, "minority_spin_over_majority_eV": -0.105}, "valence_edge": {"note": "It isn't well defined, since the dopant spreads its weight over levels that lie well apart.", "split_in_the_majority_spin_between": [{"shift_eV": -0.316, "weight_percent": 58}, {"shift_eV": 0.729, "weight_percent": 38}]}, "conduction_band_at_the_level_that_one_electron_for_each_dopant_would_reach": {"slope_over_the_undoped_band's": 0.94, "at_each_pair_of_k_points": [0.93, 0.92, 0.98, 0.94], "with_only_the_seven_nearest_put_down_to_the_array": 0.94, "with_the_array's_own_slowing": 0.9, "weight_kept_percent": 85, "on_the_dopant_percent": 12.0, "mostly_in_its_shell": "d", "on_the_replaced_atom_when_undoped_percent": 1.6}, "scattering_potential_for_electrons_eV_ang3": 21.0, "impurity_bands_in_the_gap": [{"spin": "majority", "mean_eV": 0.17, "range_eV": [0.01, 0.73], "filled_percent": 89, "on_the_dopant_percent": 32, "on_its_neighbours_percent": 27, "can_hold_electrons": 1}, {"spin": "majority", "mean_eV": 0.49, "range_eV": [0.34, 0.73], "filled_percent": 6, "on_the_dopant_percent": 27, "on_its_neighbours_percent": 26, "can_hold_electrons": 2}], "dopant's_own_levels": [{"shell": "d", "lies": "in the gap", "spin": "majority", "mean_eV": 0.29, "range_eV": [0.01, 0.57], "filled_percent": 54, "on_the_dopant_percent": 30}, {"shell": "d", "lies": "in the conduction band", "spin": "minority", "mean_eV": 1.6, "range_eV": [0.86, 2.29], "filled_percent": 0, "on_the_dopant_percent": 48}], "energies_looked_at_eV": [-1.2, 3.2]}, "TASK, a meta-GGA made for band gaps": {"k_mesh": "6×6×6, shifted off Γ", "spin": "It was started with a moment, and the array's moments are all parallel. An edge's level is the two spins' mean.", "outcome": "The dopant mixes so strongly with the host's valence band that its holes are neither clearly free nor clearly bound, so they are given no number, Fermi level or mass.", "moment_bohr_magnetons": {"cell": 3.0, "in_the_dopant's_sphere": 3.77, "in_its_neighbours'": -0.42}, "undoped_gap_eV": 1.024, "conduction_edge": {"shift_eV": 0.067, "weight_kept_percent": 93, "on_the_dopant_percent": 6.7, "minority_spin_over_majority_eV": -0.077}, "valence_edge": {"note": "It isn't well defined, since the dopant spreads its weight over levels that lie well apart.", "split_in_the_majority_spin_between": [{"shift_eV": -0.396, "weight_percent": 51}, {"shift_eV": 0.686, "weight_percent": 46}]}, "impurity_bands_in_the_gap": [{"spin": "majority", "mean_eV": 0.08, "range_eV": [-0.17, 0.69], "filled_percent": 89, "on_the_dopant_percent": 29, "on_its_neighbours_percent": 29, "can_hold_electrons": 1}, {"spin": "majority", "mean_eV": 0.42, "range_eV": [0.21, 0.69], "filled_percent": 6, "on_the_dopant_percent": 25, "on_its_neighbours_percent": 27, "can_hold_electrons": 2}], "dopant's_own_levels": [{"shell": "d", "lies": "in the gap", "spin": "majority", "mean_eV": 0.15, "range_eV": [-0.09, 0.47], "filled_percent": 66, "on_the_dopant_percent": 28}, {"shell": "d", "lies": "in the conduction band", "spin": "minority", "mean_eV": 2.13, "range_eV": [1.54, 2.76], "filled_percent": 0, "on_the_dopant_percent": 45}], "energies_looked_at_eV": [-1.2, 3.5]}, "LAK, a meta-GGA made for gaps and bonding": {"k_mesh": "6×6×6, shifted off Γ", "spin": "It was started with a moment, and the array's moments are all parallel. An edge's level is the two spins' mean.", "outcome": "It gives no free carriers to the host's bands. The Fermi level lies in a partly filled band of the dopant's own making.", "moment_bohr_magnetons": {"cell": 3.0, "in_the_dopant's_sphere": 3.58, "in_its_neighbours'": -0.36}, "undoped_gap_eV": 1.137, "conduction_edge": {"shift_eV": 0.044, "weight_kept_percent": 86, "on_the_dopant_percent": 12.0, "minority_spin_over_majority_eV": -0.11}, "valence_edge": {"note": "It isn't well defined, since the dopant spreads its weight over levels that lie well apart.", "split_in_the_majority_spin_between": [{"shift_eV": -0.298, "weight_percent": 62}, {"shift_eV": 0.812, "weight_percent": 35}]}, "conduction_band_at_the_level_that_one_electron_for_each_dopant_would_reach": {"slope_over_the_undoped_band's": 0.94, "at_each_pair_of_k_points": [0.92, 0.92, 0.98, 0.93], "with_only_the_seven_nearest_put_down_to_the_array": 0.93, "with_the_array's_own_slowing": 0.89, "weight_kept_percent": 84, "on_the_dopant_percent": 14.0, "mostly_in_its_shell": "d", "on_the_replaced_atom_when_undoped_percent": 1.6}, "scattering_potential_for_electrons_eV_ang3": 23.0, "impurity_bands_in_the_gap": [{"spin": "majority", "mean_eV": 0.3, "range_eV": [0.16, 0.81], "filled_percent": 88, "on_the_dopant_percent": 34, "on_its_neighbours_percent": 28, "can_hold_electrons": 1}, {"spin": "majority", "mean_eV": 0.59, "range_eV": [0.46, 0.81], "filled_percent": 6, "on_the_dopant_percent": 29, "on_its_neighbours_percent": 28, "can_hold_electrons": 2}], "dopant's_own_levels": [{"shell": "d", "lies": "in the gap", "spin": "majority", "mean_eV": 0.41, "range_eV": [0.16, 0.78], "filled_percent": 53, "on_the_dopant_percent": 32}, {"shell": "d", "lies": "in the gap", "spin": "majority", "mean_eV": 0.63, "range_eV": [0.51, 0.78], "filled_percent": 1, "on_the_dopant_percent": 29}, {"shell": "d", "lies": "in the conduction band", "spin": "minority", "mean_eV": 1.89, "range_eV": [1.19, 2.62], "filled_percent": 0, "on_the_dopant_percent": 49}], "energies_looked_at_eV": [-1.2, 3.4]}, "agreement": "The methods that give one agree on the number of free carriers."}, "run_times": ["PBEsol relaxation of a doped cell in VASP, 7 runs (64 atoms): 356 to 2,639 s each on 8 vCPUs (AMD EPYC, Intel Xeon).", "r²SCAN relaxation of a doped cell in VASP, 3 runs (64 atoms): 482 to 1,237 s each on 16 vCPUs (AMD EPYC).", "r²SCAN relaxation of a doped cell in VASP (64 atoms): 2,104 s on 32 vCPUs (AMD EPYC).", "r²SCAN stress of the doped cell in VASP (64 atoms): 1,146 s on 32 vCPUs (AMD EPYC).", "r²SCAN stress of the undoped cell in VASP (64 atoms): 900 s on 16 vCPUs (AMD EPYC).", "r²SCAN bands of the doped cell in VASP (64 atoms): 1,239 s on 32 vCPUs (AMD EPYC).", "r²SCAN bands of the undoped cell in VASP (64 atoms): 510 s on 32 vCPUs (AMD EPYC).", "TASK bands of the doped cell in VASP (64 atoms): 972 s on 32 vCPUs (AMD EPYC).", "TASK bands of the undoped cell in VASP (64 atoms): 313 s on 32 vCPUs (AMD EPYC).", "LAK bands of the doped cell in VASP (64 atoms): 898 s on 32 vCPUs (AMD EPYC).", "LAK bands of the undoped cell in VASP (64 atoms): 337 s on 32 vCPUs (Intel Xeon).", "HSE06 bands of the doped cell in VASP (64 atoms): 3,791 s on 32 vCPUs (AMD EPYC).", "HSE06 bands of the undoped cell in VASP (64 atoms): 2,776 s on 32 vCPUs (AMD EPYC)."]}